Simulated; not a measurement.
{"material": "monolayer MoS₂ on Ru(11-20)", "family": "contacts to monolayer semiconductors", "design": {"channel": "MoS2", "contact": "Ru", "face": "(11-20)"}, "system": "monolayer MoS₂ on Ru(11-20)", "channel": "MoS₂", "contact": "Ru", "contact_structure": "hcp", "contact_face": "(11-20)", "method": "One unstrained sheet on a slab of the contact, relaxed in r²SCAN+rVV10 by our DFT code, with 0.1 eV of Gaussian smearing, from a structure that the learned potential PET-MAD had chosen and relaxed. The free sheet's HSE06 band edges, with spin–orbit shifts from r²SCAN in VASP, are placed by the electrostatic potential at the sheet's innermost atoms. The values are the cells' weighted mean.", "check_against_measurements": {"summary": "Against published spectra of 18 monolayers on clean conductors (such as those of Bruix et al.), hole barriers were 0.20 eV off (root mean square, and 0.64 at worst), and the change from one channel to another 0.13 eV off, while three monolayer transistors' electron barriers (Xing et al. and Liu et al.) were 0.16 to 0.63 eV under the calculated ones. The change from one contact to another is much less sure: in those spectra it was 0.23 eV off, no better than predicting no change (0.20), and in devices, mostly of thicker flakes that were calculated as one sheet, it was 0.34 eV off against 0.42, a gain that rests on one laboratory's series, with only 5 of 14 large calculated changes measured at half their size or more. One more measured contact gave no result, as its relaxation didn't settle. A later comparison, with one spectrum each of MoSSe, WSSe, PtTe₂, phosphorene, arsenene and PbI₂ (such as that of Sakano et al.), was worse: their hole barriers were 0.38 eV off (0.73 for phosphorene), and a change of channel 0.41 eV, against 0.73 for predicting none. Beyond those, only the dichalcogenides of Mo and W, PtSe₂, InSe and GaSe were compared. The other properties, the metallic compounds and most of the other contacts weren't.", "properties": {"electron barrier": {"bar": "missed, with an error of 0.23 eV in a change of contact in spectra, against 0.20 for predicting no change, though it met the bar in devices and, over all the spectra, for a change of channel", "least_change_taken_as_resolved": "0.45 eV"}, "hole barrier": {"bar": "missed, with an error of 0.23 eV in a change of contact in spectra, against 0.20 for predicting no change, though it met the bar in devices and, over all the spectra, for a change of channel", "least_change_taken_as_resolved": "0.45 eV"}}, "failed": {"a barrier's change between two contacts, against spectra": "an error in a change of 0.23 eV, against a bar of 0.40 and 0.20 for predicting no change, though it beat that against devices"}}, "limits": "This is an ideal, clean and static contact to an undoped sheet, unlike a metal that is evaporated straight onto one. The free sheet's edges are moved rigidly, which leaves out the contact's screening of the gap and the mixing of their states. Barriers read from transistors can be far lower. Only pure Fe, Co and Ni have spin, and no charge density wave is looked for. The sheet can shift one thin slab's work function by up to about 0.3 eV.", "caution": "Some of these results are doubtful; see the notes after them.", "definitions": "The electron barrier is the sheet's conduction edge less the Fermi level, and the hole barrier the Fermi level less its valence edge. The spacing is between the two facing planes of atoms. The work of separation parts the two without letting either relax.", "free_sheet": {"structure": "2H", "lattice_A": [3.172, 3.172], "ionisation_energy_eV": 6.305, "electron_affinity_eV": 4.228}, "values": {"electron_barrier_eV": 0.962, "hole_barrier_eV": 1.116, "work_function_of_slab_underside_eV": 4.454, "vacuum_level_change_on_adding_sheet_eV": 0.612, "rigid_work_of_separation_J_per_m2": 2.235, "spacing_between_outer_planes_A": 1.939}, "cells": [{"contact_thickness": "6 planes", "contact_strains": [0.0189, -0.031], "area_A2": 78.44, "weight": 0.5, "values": {"electron_barrier_eV": 0.983, "hole_barrier_eV": 1.095, "work_function_of_slab_underside_eV": 4.5, "vacuum_level_change_on_adding_sheet_eV": 0.58, "rigid_work_of_separation_J_per_m2": 2.143, "spacing_between_outer_planes_A": 1.933}, "largest_force_eV_per_A": 0.039, "structure_from_learned_potential": {"cell_A": [[9.517, 0.0, 0.0], [-4.758, 8.242, 0.0], [0.0, 0.0, 25.92]], "symbols": ["Mo", "S", "S", "Mo", "S", "S", "Mo", "S", "S", "Mo", "S", "S", "Mo", "S", "S", "Mo", "S", "S", "Mo", "S", "S", "Mo", "S", "S", "Mo", "S", "S", "Ru", "Ru", "Ru", "Ru", "Ru", "Ru", "Ru", "Ru", "Ru", "Ru", "Ru", "Ru", "Ru", "Ru", "Ru", "Ru", "Ru", "Ru", "Ru", "Ru", "Ru", "Ru", "Ru", "Ru", "Ru", "Ru", "Ru", "Ru", "Ru", "Ru", "Ru", "Ru", "Ru", "Ru", "Ru", "Ru", "Ru", "Ru", "Ru", "Ru", "Ru", "Ru", "Ru", "Ru", "Ru", "Ru", "Ru", "Ru"], "positions_A": [[1.054, 3.207, 17.334], [1.012, 5.036, 18.891], [0.976, 5.077, 15.708], [-0.6, 5.948, 17.342], [-0.57, 7.771, 18.92], [-0.618, 7.747, 15.747], [-2.134, 8.706, 17.361], [-2.127, 10.546, 18.91], [-2.073, 10.539, 15.788], [4.223, 3.229, 17.361], [4.199, 5.056, 18.919], [4.184, 5.076, 15.788], [2.606, 5.962, 17.364], [2.635, 7.808, 18.893], [2.6, 7.773, 15.768], [1.005, 8.671, 17.352], [1.044, 10.514, 18.909], [1.058, 10.51, 15.809], [7.408, 3.196, 17.364], [7.356, 5.031, 18.917], [7.33, 5.0, 15.791], [5.778, 5.962, 17.347], [5.774, 7.801, 18.888], [5.843, 7.768, 15.695], [4.222, 8.72, 17.317], [4.245, 10.522, 18.896], [4.243, 10.594, 15.725], [-0.021, -0.005, 13.644], [-2.379, 4.209, 13.615], [3.495, 2.092, 13.612], [1.228, 6.181, 13.61], [3.809, 5.765, 13.612], [6.107, 1.789, 13.581], [-2.097, 7.842, 13.708], [0.211, 3.684, 13.709], [-3.553, 6.195, 12.318], [-1.187, 2.06, 12.307], [4.766, -0.006, 12.31], [2.364, 4.107, 12.314], [4.95, 3.789, 12.308], [2.574, 7.916, 12.3], [-0.975, 5.841, 12.316], [1.374, 1.705, 12.314], [-2.379, 4.121, 10.959], [0.0, 0.0, 10.959], [1.19, 6.181, 10.959], [3.569, 2.06, 10.959], [6.146, 1.717, 10.959], [3.767, 5.838, 10.959], [0.198, 3.778, 10.959], [-2.181, 7.898, 10.959], [-1.19, 2.06, 9.611], [-3.569, 6.181, 9.611], [2.379, 4.121, 9.611], [4.758, 0.0, 9.611], [2.578, 7.898, 9.611], [4.957, 3.778, 9.611], [1.388, 1.717, 9.611], [-0.991, 5.838, 9.611], [0.0, 0.0, 8.245], [-2.379, 4.121, 8.245], [3.569, 2.06, 8.245], [1.19, 6.181, 8.245], [3.767, 5.838, 8.245], [6.146, 1.717, 8.245], [-2.181, 7.898, 8.245], [0.198, 3.778, 8.245], [-3.569, 6.181, 7.0], [-1.19, 2.06, 7.0], [4.758, 0.0, 7.0], [2.379, 4.121, 7.0], [4.957, 3.778, 7.0], [2.578, 7.898, 7.0], [-0.991, 5.838, 7.0], [1.388, 1.717, 7.0]]}, "structure_after_dft": {"cell_A": [[9.517, 0.0, 0.0], [-4.758, 8.242, 0.0], [0.0, 0.0, 25.92]], "symbols": ["Mo", "S", "S", "Mo", "S", "S", "Mo", "S", "S", "Mo", "S", "S", "Mo", "S", "S", "Mo", "S", "S", "Mo", "S", "S", "Mo", "S", "S", "Mo", "S", "S", "Ru", "Ru", "Ru", "Ru", "Ru", "Ru", "Ru", "Ru", "Ru", "Ru", "Ru", "Ru", "Ru", "Ru", "Ru", "Ru", "Ru", "Ru", "Ru", "Ru", "Ru", "Ru", "Ru", "Ru", "Ru", "Ru", "Ru", "Ru", "Ru", "Ru", "Ru", "Ru", "Ru", "Ru", "Ru", "Ru", "Ru", "Ru", "Ru", "Ru", "Ru", "Ru", "Ru", "Ru", "Ru", "Ru", "Ru", "Ru"], "positions_A": [[1.255, 2.839, 17.258], [1.239, 4.672, 18.811], [1.175, 4.696, 15.663], [-0.366, 5.592, 17.274], [-0.332, 7.429, 18.795], [-0.296, 7.329, 15.54], [-1.888, 8.345, 17.234], [-1.916, 10.16, 18.818], [-1.867, 10.232, 15.751], [4.445, 2.878, 17.312], [4.401, 4.705, 18.862], [4.433, 4.727, 15.728], [2.826, 5.595, 17.265], [2.881, 7.443, 18.755], [2.811, 7.332, 15.492], [1.264, 8.281, 17.237], [1.272, 10.123, 18.82], [1.284, 10.133, 15.771], [7.629, 2.821, 17.292], [7.586, 4.662, 18.852], [7.532, 4.661, 15.773], [5.993, 5.616, 17.311], [6.005, 7.486, 18.778], [6.072, 7.389, 15.651], [4.441, 8.344, 17.177], [4.453, 10.118, 18.782], [4.472, 10.252, 15.533], [-0.12, 0.115, 13.978], [-2.372, 4.192, 13.637], [3.503, 2.093, 13.632], [1.174, 6.253, 13.764], [3.842, 5.746, 13.677], [6.1, 1.785, 13.597], [-2.131, 7.832, 13.772], [0.242, 3.702, 13.721], [-3.539, 6.163, 12.333], [-1.187, 2.062, 12.346], [4.766, -0.022, 12.338], [2.384, 4.091, 12.34], [4.937, 3.804, 12.316], [2.572, 7.929, 12.36], [-0.98, 5.852, 12.339], [1.355, 1.71, 12.349], [-2.379, 4.121, 11.016], [0.0, 0.0, 11.016], [1.19, 6.181, 11.016], [3.569, 2.06, 11.016], [6.146, 1.717, 11.016], [3.767, 5.838, 11.016], [0.198, 3.778, 11.016], [-2.181, 7.898, 11.016], [-1.19, 2.06, 9.658], [-3.569, 6.181, 9.658], [2.379, 4.121, 9.658], [4.758, 0.0, 9.658], [2.578, 7.898, 9.658], [4.957, 3.778, 9.658], [1.388, 1.717, 9.658], [-0.991, 5.838, 9.658], [0.0, 0.0, 8.298], [-2.379, 4.121, 8.298], [3.569, 2.06, 8.298], [1.19, 6.181, 8.298], [3.767, 5.838, 8.298], [6.146, 1.717, 8.298], [-2.181, 7.898, 8.298], [0.198, 3.778, 8.298], [-3.569, 6.181, 7.02], [-1.19, 2.06, 7.02], [4.758, 0.0, 7.02], [2.379, 4.121, 7.02], [4.957, 3.778, 7.02], [2.578, 7.898, 7.02], [-0.991, 5.838, 7.02], [1.388, 1.717, 7.02]]}}, {"contact_thickness": "7 planes", "contact_strains": [0.0189, -0.031], "area_A2": 78.44, "weight": 0.5, "values": {"electron_barrier_eV": 0.941, "hole_barrier_eV": 1.137, "work_function_of_slab_underside_eV": 4.408, "vacuum_level_change_on_adding_sheet_eV": 0.645, "rigid_work_of_separation_J_per_m2": 2.326, "spacing_between_outer_planes_A": 1.944}, "largest_force_eV_per_A": 0.017, "structure_from_learned_potential": {"cell_A": [[9.517, 0.0, 0.0], [-4.758, 8.242, 0.0], [0.0, 0.0, 27.232]], "symbols": ["Mo", "S", "S", "Mo", "S", "S", "Mo", "S", "S", "Mo", "S", "S", "Mo", "S", "S", "Mo", "S", "S", "Mo", "S", "S", "Mo", "S", "S", "Mo", "S", "S", "Ru", "Ru", "Ru", "Ru", "Ru", "Ru", "Ru", "Ru", "Ru", "Ru", "Ru", "Ru", "Ru", "Ru", "Ru", "Ru", "Ru", "Ru", "Ru", "Ru", "Ru", "Ru", "Ru", "Ru", "Ru", "Ru", "Ru", "Ru", "Ru", "Ru", "Ru", "Ru", "Ru", "Ru", "Ru", "Ru", "Ru", "Ru", "Ru", "Ru", "Ru", "Ru", "Ru", "Ru", "Ru", "Ru", "Ru", "Ru", "Ru", "Ru", "Ru", "Ru", "Ru", "Ru", "Ru", "Ru"], "positions_A": [[2.863, 7.966, 18.667], [2.898, 9.792, 20.23], [2.822, 9.767, 17.077], [1.317, 10.735, 18.681], [1.345, 12.568, 20.232], [1.405, 12.554, 17.098], [-0.218, 13.446, 18.641], [-0.27, 15.286, 20.193], [-0.325, 15.328, 17.027], [6.083, 7.972, 18.654], [6.104, 9.822, 20.152], [5.943, 9.711, 16.9], [4.467, 10.679, 18.636], [4.514, 12.52, 20.21], [4.518, 12.523, 17.121], [2.931, 13.492, 18.674], [2.904, 15.321, 20.229], [2.906, 15.338, 17.091], [9.235, 7.99, 18.659], [9.212, 9.83, 20.187], [9.338, 9.781, 16.962], [7.677, 10.717, 18.594], [7.714, 12.506, 20.167], [7.72, 12.656, 16.954], [6.113, 13.438, 18.664], [6.059, 15.281, 20.226], [6.039, 15.265, 17.127], [0.076, 0.051, 15.022], [-2.465, 4.107, 14.965], [2.845, 2.489, 15.67], [1.173, 6.283, 14.962], [3.782, 5.816, 15.052], [6.138, 1.639, 15.012], [-2.084, 7.899, 14.928], [0.251, 3.75, 14.946], [-3.556, 6.165, 13.695], [-1.198, 2.054, 13.682], [4.793, -0.03, 13.619], [2.377, 4.166, 13.633], [4.903, 3.734, 13.704], [2.617, 7.899, 13.681], [-0.996, 5.817, 13.672], [1.402, 1.75, 13.642], [-2.379, 4.121, 12.321], [0.0, 0.0, 12.321], [1.19, 6.181, 12.321], [3.569, 2.06, 12.321], [6.146, 1.717, 12.321], [3.767, 5.838, 12.321], [0.198, 3.778, 12.321], [-2.181, 7.898, 12.321], [-1.19, 2.06, 10.971], [-3.569, 6.181, 10.971], [2.379, 4.121, 10.971], [4.758, 0.0, 10.971], [2.578, 7.898, 10.971], [4.957, 3.778, 10.971], [1.388, 1.717, 10.971], [-0.991, 5.838, 10.971], [0.0, 0.0, 9.598], [-2.379, 4.121, 9.598], [3.569, 2.06, 9.598], [1.19, 6.181, 9.598], [3.767, 5.838, 9.598], [6.146, 1.717, 9.598], [-2.181, 7.898, 9.598], [0.198, 3.778, 9.598], [-3.569, 6.181, 8.254], [-1.19, 2.06, 8.254], [4.758, 0.0, 8.254], [2.379, 4.121, 8.254], [4.957, 3.778, 8.254], [2.578, 7.898, 8.254], [-0.991, 5.838, 8.254], [1.388, 1.717, 8.254], [-2.379, 4.121, 7.0], [0.0, 0.0, 7.0], [1.19, 6.181, 7.0], [3.569, 2.06, 7.0], [6.146, 1.717, 7.0], [3.767, 5.838, 7.0], [0.198, 3.778, 7.0], [-2.181, 7.898, 7.0]]}, "structure_after_dft": {"cell_A": [[9.517, 0.0, 0.0], [-4.758, 8.242, 0.0], [0.0, 0.0, 27.232]], "symbols": ["Mo", "S", "S", "Mo", "S", "S", "Mo", "S", "S", "Mo", "S", "S", "Mo", "S", "S", "Mo", "S", "S", "Mo", "S", "S", "Mo", "S", "S", "Mo", "S", "S", "Ru", "Ru", "Ru", "Ru", "Ru", "Ru", "Ru", "Ru", "Ru", "Ru", "Ru", "Ru", "Ru", "Ru", "Ru", "Ru", "Ru", "Ru", "Ru", "Ru", "Ru", "Ru", "Ru", "Ru", "Ru", "Ru", "Ru", "Ru", "Ru", "Ru", "Ru", "Ru", "Ru", "Ru", "Ru", "Ru", "Ru", "Ru", "Ru", "Ru", "Ru", "Ru", "Ru", "Ru", "Ru", "Ru", "Ru", "Ru", "Ru", "Ru", "Ru", "Ru", "Ru", "Ru", "Ru", "Ru"], "positions_A": [[2.888, 7.919, 18.664], [2.918, 9.757, 20.21], [2.845, 9.717, 17.067], [1.336, 10.696, 18.67], [1.355, 12.534, 20.211], [1.428, 12.52, 17.094], [-0.198, 13.432, 18.617], [-0.246, 15.256, 20.18], [-0.317, 15.291, 17.015], [6.092, 7.944, 18.632], [6.13, 9.797, 20.114], [5.96, 9.679, 16.842], [4.488, 10.639, 18.618], [4.529, 12.469, 20.198], [4.534, 12.487, 17.123], [2.952, 13.452, 18.664], [2.91, 15.287, 20.218], [2.947, 15.308, 17.103], [9.267, 7.95, 18.676], [9.225, 9.806, 20.17], [9.368, 9.721, 16.957], [7.703, 10.684, 18.554], [7.74, 12.465, 20.142], [7.726, 12.61, 16.952], [6.128, 13.397, 18.671], [6.088, 15.236, 20.234], [6.054, 15.224, 17.132], [0.073, 0.039, 15.045], [-2.474, 4.162, 14.993], [2.912, 2.458, 15.649], [1.148, 6.353, 14.991], [3.766, 5.81, 15.048], [6.181, 1.645, 15.03], [-2.072, 7.819, 14.969], [0.258, 3.733, 14.979], [-3.542, 6.157, 13.668], [-1.184, 2.042, 13.673], [4.783, -0.021, 13.6], [2.377, 4.159, 13.639], [4.922, 3.754, 13.694], [2.596, 7.907, 13.66], [-0.996, 5.815, 13.654], [1.394, 1.733, 13.635], [-2.379, 4.121, 12.326], [0.0, 0.0, 12.326], [1.19, 6.181, 12.326], [3.569, 2.06, 12.326], [6.146, 1.717, 12.326], [3.767, 5.838, 12.326], [0.198, 3.778, 12.326], [-2.181, 7.898, 12.326], [-1.19, 2.06, 10.979], [-3.569, 6.181, 10.979], [2.379, 4.121, 10.979], [4.758, 0.0, 10.979], [2.578, 7.898, 10.979], [4.957, 3.778, 10.979], [1.388, 1.717, 10.979], [-0.991, 5.838, 10.979], [0.0, 0.0, 9.602], [-2.379, 4.121, 9.602], [3.569, 2.06, 9.602], [1.19, 6.181, 9.602], [3.767, 5.838, 9.602], [6.146, 1.717, 9.602], [-2.181, 7.898, 9.602], [0.198, 3.778, 9.602], [-3.569, 6.181, 8.262], [-1.19, 2.06, 8.262], [4.758, 0.0, 8.262], [2.379, 4.121, 8.262], [4.957, 3.778, 8.262], [2.578, 7.898, 8.262], [-0.991, 5.838, 8.262], [1.388, 1.717, 8.262], [-2.379, 4.121, 6.979], [0.0, 0.0, 6.979], [1.19, 6.181, 6.979], [3.569, 2.06, 6.979], [6.146, 1.717, 6.979], [3.767, 5.838, 6.979], [0.198, 3.778, 6.979], [-2.181, 7.898, 6.979]]}}], "notes_on_the_results": {"notes": ["in the second cell, the contact's top atoms have rearranged, by up to 0.72 Å over the learned potential's relaxation and DFT's, while the slab's underside was held flat, so the barriers and the step in the vacuum level include any change that this makes in the contact", "the sheet is bound by over 2 J/m², so mixed states probably fill its gap, and the barriers only say where the free sheet's edges would lie"]}, "run_times": ["starting structure from the learned potential PET-MAD, 2 runs (75 to 83 atoms): 56 to 64 s each on 16 vCPUs (AMD EPYC).", "r²SCAN+rVV10 relaxation in our DFT code, 2 runs (75 to 83 atoms): 339 to 1,820 s each on 16 vCPUs (AMD EPYC, Intel Xeon).", "r²SCAN+rVV10 single point in our DFT code, 2 runs (75 to 83 atoms): 212 to 296 s each on 60 vCPUs (AMD EPYC).", "r²SCAN+rVV10 single points on the whole and its two parts in our DFT code, 2 runs (75 to 83 atoms): 120 to 175 s each on 16 vCPUs (AMD EPYC)."]}